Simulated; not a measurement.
{"formula": "NiIr2Ga3", "space_group": "P4/mmm", "property": "Bader charges", "method": {"name": "r²SCAN, with Bader's analysis of the density", "program": "our DFT code", "known_error": "In our tests on over 100 crystals, our DFT code's and VASP's mean charges of an element differed by 0.01 e in the median, and by about 0.3 e at most, in perchlorates, where our DFT code's match a calculation with all the electrons."}, "notes": ["Sites are numbered by element in the order of the structure's list, and are given only where an element's atoms differ by 0.05 e or more.", "A Bader charge is not an oxidation state: in a salt it's usually smaller, and in an alloy it also counts how the atoms share the space.", "Our own script averages the atoms' charges, and gives any maximum of the density on a bond between two like atoms of a non-metal or metalloid to those atoms.", "Electrons between the atoms, as in an electride, count as an atom's unless the density has a maximum there.", "The values leave out spin–orbit coupling."], "values": {"mean_charges_e": {"Ni": -0.3, "Ir": -0.91, "Ga": 0.71}, "charges_of_unlike_sites_e": {"Ga1": 0.89, "Ga2": 0.62}, "mean_basin_volumes_Å3": {"Ni": 12.1, "Ir": 18.0, "Ga": 10.5}}, "structure": {"cell": {"a": 2.953, "c": 9.109}, "sites": [["Ni", "1a", 0, 0, 0], ["Ir", "2g", 0, 0, 0.3274], ["Ga", "1d", 0.5, 0.5, 0.5], ["Ga", "2h", 0.5, 0.5, 0.1524]], "relaxed_in": "r²SCAN", "starting_structure": "a calculated one from the Alexandria database"}, "ground_state": {"method": "r²SCAN", "program": "our DFT code", "energy_above_hull_meV_per_atom": 37, "magnetic_order": "none"}, "run_times": {"this_property": ["Our DFT code, r²SCAN single point with Bader charges (6 atoms, 1,152 k-points): 21 s on 4 vCPUs (AMD EPYC)."]}}